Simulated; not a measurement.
{"formula": "GaAlTe2", "space_group": "P-6m2", "property": "infrared spectrum", "method": {"name": "r²SCAN+rVV10, from the harmonic vibrations at Γ and the Born charges, with the response to a field in r²SCAN", "program": "dft", "known_error": "In our tests of r²SCAN on 200 measured infrared and Raman lines of 41 crystals, half of the frequencies were within 1.6% and nine in ten within 7%, soft ones worst, but no intensity was compared with a measurement."}, "notes": ["By symmetry, the optical modes are 4A1′ + 4E″, seen in Raman spectra alone; 3A2″, seen in infrared spectra alone; and 3E′, seen in both Raman and infrared spectra.", "Only a few kinds of bond are examined in naming a mode's motion, so it may also stretch others.", "The lines are at their harmonic, transverse frequencies. Stability away from Γ wasn't calculated. Intensities are areas, averaged over directions and for a mole of the formula as it's written. A relative one has the largest as 100, and is null where symmetry forbids the line. Brackets give the direction of the field that is absorbed. Only the main shares of the kinetic energy are given.", "The values leave out spin–orbit coupling.", "The remaining notes are on the crystal's structure and ground state.", "Without spin–orbit coupling, a narrow gap in r²SCAN+rVV10 of a compound of Sb, Te, Hg or Tl can be too wide as well as too narrow."], "caution": "Some of these results are doubtful; see the notes after them.", "structure": {"cell": {"a": 4.076, "c": 17.142}, "sites": [["Ga", "2g", 0, 0, 0.0708], ["Al", "2h", "1/3", "2/3", 0.4253], ["Te", "2g", 0, 0, 0.3513], ["Te", "2i", "2/3", "1/3", 0.144]], "relaxed_in": "r²SCAN+rVV10", "starting_structure": "a calculated one, made by putting other elements into a structure from the Materials Project or the Crystallography Open Database and relaxing it with the learned potential PET-OMat"}, "values": {"infrared_active_lines": 6, "strongest_line_cm-1": 262, "its_intensity_km_per_mol": 338, "total_intensity_km_per_mol": 571, "highest_polar_longitudinal_frequency_cm-1": 285, "lines": [{"frequency_cm-1": 18, "symmetry": "E′ (⊥ c)", "relative_intensity": 0, "raman_active": true, "kinetic_energy": "Te 74%, Ga 16%"}, {"frequency_cm-1": 32, "symmetry": "A2″ (∥ c)", "relative_intensity": 0, "raman_active": false, "kinetic_energy": "Te 74%, Ga 16%"}, {"frequency_cm-1": 46, "symmetry": "E″", "relative_intensity": null, "raman_active": true, "kinetic_energy": "Te 68%, Ga 29%"}, {"frequency_cm-1": 50, "symmetry": "E″", "relative_intensity": null, "raman_active": true, "kinetic_energy": "Te 82%"}, {"frequency_cm-1": 97, "symmetry": "A1′", "relative_intensity": null, "raman_active": true, "kinetic_energy": "Te 96%"}, {"frequency_cm-1": 102, "symmetry": "A1′", "relative_intensity": null, "raman_active": true, "kinetic_energy": "Te 95%"}, {"frequency_cm-1": 175, "symmetry": "E″", "relative_intensity": null, "raman_active": true, "kinetic_energy": "Ga 65%, Te 35%", "motion": "stretches Ga–Te"}, {"frequency_cm-1": 181, "symmetry": "E′ (⊥ c)", "relative_intensity": 56, "raman_active": true, "kinetic_energy": "Ga 64%, Te 36%", "motion": "stretches Ga–Te"}, {"frequency_cm-1": 199, "symmetry": "A2″ (∥ c)", "relative_intensity": 4, "raman_active": false, "kinetic_energy": "Ga 64%, Te 36%", "motion": "stretches Ga–Te"}, {"frequency_cm-1": 262, "symmetry": "E′ (⊥ c)", "relative_intensity": 100, "raman_active": true, "kinetic_energy": "Al 82%, Te 18%", "motion": "stretches Al–Te"}, {"frequency_cm-1": 264, "symmetry": "E″", "relative_intensity": null, "raman_active": true, "kinetic_energy": "Al 85%", "motion": "stretches Al–Te"}, {"frequency_cm-1": 281, "symmetry": "A2″ (∥ c)", "relative_intensity": 9, "raman_active": false, "kinetic_energy": "Al 82%, Te 18%", "motion": "stretches Al–Te"}, {"frequency_cm-1": 287, "symmetry": "A1′", "relative_intensity": null, "raman_active": true, "kinetic_energy": "Ga 94%", "motion": "stretches Ga–Te"}, {"frequency_cm-1": 438, "symmetry": "A1′", "relative_intensity": null, "raman_active": true, "kinetic_energy": "Al 97%", "motion": "stretches Al–Te"}]}, "ground_state": {"method": "r²SCAN+rVV10", "program": "dft", "energy_above_hull_meV_per_atom": 14, "magnetic_order": "none"}, "notes_on_the_results": {"notes": ["The Born charges, as means over directions and each element's atoms, are 1.63 for Ga, 1.60 for Al and −1.61 for Te. A line's dipole needn't follow from the mean Born charges, since their principal values run from 0.73 to 2.08 for Ga, from 0.86 to 1.97 for Al and from −2.09 to −0.74 for Te.", "The lowest vibration at Γ, at 18 cm⁻¹, is too near zero to tell whether the crystal would distort.", "The remaining notes are on the crystal's structure and ground state.", "The crystal lies 14 meV per atom above another structure of this formula, one from our own calculations in space group Cm."]}, "run_times": {"this_property": ["r²SCAN+rVV10 finite-difference Γ-point phonons with their ground state (8 atoms, 128 k-points): 2.3 min on 4 vCPUs (Intel Xeon 6975P-C).", "r²SCAN DFPT permittivity and Born charges with their ground state (8 atoms, 128 k-points, 363-point k-mesh for the density and further k-points of its own for the field's response): 68 s on 4 vCPUs (Intel Xeon 6975P-C).", "Together these used 14 vCPU-minutes."]}}